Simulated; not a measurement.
{"formula": "ScIn3S6", "space_group": "R3", "property": "Pockels effect", "method": {"name": "r²SCAN perturbation theory for χ⁽²⁾, the Raman tensors, the Born charges and the vibrations at Γ, in a clamped cell at 0 K and at low optical frequency", "program": "The DFT code, with our own scripts for combining those by Veithen, Gonze and Ghosez's formula", "known_error": "In our tests on ten bulk crystals with gaps over 1.5 eV in r²SCAN, a main entry was typically 16% from the measured one and 0.6 to 1.3 times it, but three or four times off against films of AlN and GaN, and other entries were rougher."}, "notes": ["r is in Voigt's notation, with x along a and z along c. Symmetry gives the entries that aren't listed, and all change sign in the inverted crystal.", "Each largest value is over all polarisations of the light and directions of the field. The field's sense, which isn't given, is the one that makes r positive, and its parts' signs follow that.", "A field E changes the refractive index n by −n³rE/2.", "The remaining notes are on the crystal's structure and ground state.", "The gap in r²SCAN is typically 20 to 30% too narrow, by our tests."], "values": {"largest_r_pm_per_V": 1.32, "largest_n3r_pm_per_V": 28.6, "largest_n3r_over_the_permittivity_along_the_field_pm_per_V": 1.55, "of_the_largest_r": {"light_polarised": "at θ = 70° from z and φ = −60° from x", "field": "at θ = 69° from z and φ = −64° from x", "electrons_part_pm_per_V": 0.2, "ions_part_pm_per_V": 1.12, "clamped_permittivity_along_the_field": 18.7, "vibrations_that_give_most": [{"frequency_cm-1": 146, "part_pm_per_V": 0.38, "kinetic_energy": "95% on S"}, {"frequency_cm-1": 257, "part_pm_per_V": 0.33, "kinetic_energy": "68% on S and 25% on Sc"}, {"frequency_cm-1": 262, "part_pm_per_V": 0.27, "kinetic_energy": "88% on S"}]}, "of_the_largest_n3r_over_the_permittivity": {"light_polarised": "at θ = 69° from z and φ = 60° from x", "field": "at θ = 77° from z and φ = 56° from x", "refractive_index": 2.788, "r_pm_per_V": 1.31, "electrons_part_pm_per_V": 0.2, "ions_part_pm_per_V": 1.11, "clamped_permittivity_along_the_field": 18.2, "vibrations_that_give_most": [{"frequency_cm-1": 146, "part_pm_per_V": 0.41, "kinetic_energy": "95% on S"}, {"frequency_cm-1": 257, "part_pm_per_V": 0.33, "kinetic_energy": "68% on S and 25% on Sc"}]}, "r_pm_per_V": {"r11": -0.98, "r13": 0.6, "r51": 0.57, "r33": -0.41, "r22": -0.06, "r41": 0.05}, "electrons_parts_pm_per_V": {"r11": -0.15, "r13": 0.04, "r51": 0.04, "r33": 0.23, "r22": -0.48, "r41": 0.0}, "ions_parts_pm_per_V": {"r11": -0.83, "r13": 0.55, "r51": 0.52, "r33": -0.64, "r22": 0.42, "r41": 0.05}, "refractive_indices_for_light_polarised": {"across c": 2.791, "along c": 2.77}}, "structure": {"cell": {"a": 6.57, "c": 17.694}, "sites": [["Sc", "3a", 0, 0, 0], ["In", "3a", 0, 0, 0.2049], ["In", "3a", 0, 0, 0.4971], ["In", "3a", 0, 0, 0.7025], ["S", "9b", 0.0022, 0.701, 0.0978], ["S", "9b", 0.0077, 0.3085, 0.5984]], "relaxed_in": "r²SCAN", "starting_structure": "a calculated one from the Alexandria database"}, "ground_state": {"method": "r²SCAN", "program": "dft", "energy_above_hull_meV_per_atom": 38, "magnetic_order": "none"}, "notes_on_the_results": {"notes": ["The electrons' response keeps r²SCAN's own gap, which is about 2.0 eV on its k-mesh, though a mesh can miss the band edges. The cell is clamped, as above its acoustic resonances, so the part that a piezoelectric strain adds is left out.", "The product n³r is largest for about the same light and field as r."]}, "run_times": {"this_property": ["r²SCAN DFPT Raman tensors and χ⁽²⁾ with their ground state (10 atoms, 4×4×4 k-mesh, 6×6×6 k-mesh for the density and further k-points of its own for the field's response): 2.8 min on 16 vCPUs (AMD EPYC).", "r²SCAN DFPT Γ-point phonons, permittivity and Born charges with their ground state (10 atoms, 4×4×4 k-mesh, further k-points of its own for the field's response): 3.1 min on 4 vCPUs (Intel Xeon Platinum 8488C).", "Together these used 57 vCPU-minutes."]}}